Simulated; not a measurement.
{"series": "AlN with 12 X on cation sites and 12 Ti on cation sites, in a cell of 48 formula units, stress-free", "what_changes": "the element X", "about": "These values are gathered from the members' own records, and the series may have further members that aren't given here. A pair of members is compared in the methods that have both. The methods disagree on it if two put it in opposite orders, each by more than any stated margin, and it's otherwise too close to tell if one is within that margin. Signs are counted likewise. A percentage is null where the mean size is within the margin. Agreement between methods doesn't show that they're right.", "quantities": [{"quantity": "the rock salt phase's energy over the wurtzite phase's, in meV per formula unit", "methods_and_checks": ["DFT, from structures that the learned potential PET-MAD proposed. Each semilocal functional has its own relaxations, and any other method is a single point on those of r²SCAN+rVV10. Rock salt's cations are always quasi-random. The nearest checks against measurements follow, for r²SCAN+rVV10. The dopant's share past which rock salt is lower than wurtzite, against where it first appears in films: 33% off on 4 values (mark 25%). This missed our marks. It's 49% against 35 to 40% in AlScN, 37% against 58% in ZnMgO, and 19% against 30% in AlCrN."], "members": [{"member": "Mg", "r²SCAN+rVV10": 7.0, "r²SCAN": 53.5, "PBEsol": -49.8, "LDA": -83.7, "HSE06": 26.6}, {"member": "Ca", "r²SCAN+rVV10": 157.3, "r²SCAN": 201.3, "PBEsol": 92.8, "LDA": 61.9, "HSE06": 191.1}, {"member": "Zn", "r²SCAN+rVV10": 211.5, "r²SCAN": 260.6, "PBEsol": 155.7, "LDA": 136.8, "HSE06": 232.6}, {"member": "Be", "r²SCAN+rVV10": 199.9, "r²SCAN": 234.2, "PBEsol": 127.7, "LDA": 110.3, "HSE06": 202.0}, {"member": "Sr", "note": "No value, as the rock salt phase distorted past our own limit of 0.40 Å rms."}], "agreement": {"margin": 2.0, "all methods": {"on_each_member's_sign": {"agree": 3, "disagree": 1}, "on_each_pair's_order": {"agree": 6, "disagree": 0}}, "r²SCAN against r²SCAN+rVV10": {"on_each_member's_sign": {"agree": 4, "disagree": 0}, "on_each_pair's_order": {"agree": 6, "disagree": 0}, "mean_difference": 43.5, "mean_absolute_difference_as_percent_of_the_mean_size": 30.2, "mean_absolute_difference_in_changes_between_members_as_percent_of_their_mean_size": 7.1}, "PBEsol against r²SCAN+rVV10": {"on_each_member's_sign": {"agree": 3, "disagree": 1}, "on_each_pair's_order": {"agree": 6, "disagree": 0}, "mean_difference": -62.3, "mean_absolute_difference_as_percent_of_the_mean_size": 43.3, "mean_absolute_difference_in_changes_between_members_as_percent_of_their_mean_size": 8.7}, "LDA against r²SCAN+rVV10": {"on_each_member's_sign": {"agree": 3, "disagree": 1}, "on_each_pair's_order": {"agree": 6, "disagree": 0}, "mean_difference": -87.6, "mean_absolute_difference_as_percent_of_the_mean_size": 60.9, "mean_absolute_difference_in_changes_between_members_as_percent_of_their_mean_size": 9.6}, "HSE06 against r²SCAN+rVV10": {"on_each_member's_sign": {"agree": 4, "disagree": 0}, "on_each_pair's_order": {"agree": 6, "disagree": 0}, "mean_difference": 19.1, "mean_absolute_difference_as_percent_of_the_mean_size": 13.3, "mean_absolute_difference_in_changes_between_members_as_percent_of_their_mean_size": 14.7}}}, {"quantity": "the wurtzite phase's gap, in eV", "methods_and_checks": ["DFT, from structures that the learned potential PET-MAD proposed. Each semilocal functional has its own relaxations, and any other method is a single point on those of r²SCAN+rVV10. The gap counts a defect's level. The nearest checks against measurements follow. The HSE06 gap, against AlScN, AlBN, AlYN and ZnMgO films: 12% off on 13 values (mark 10%); the changes are 39% off; 7 of 8 go the right way. This missed our marks."], "members": [{"member": "Mg", "r²SCAN+rVV10": 1.65, "r²SCAN": 1.66, "PBEsol": 1.43, "LDA": 1.41, "HSE06": 2.5}, {"member": "Ca", "r²SCAN+rVV10": 1.65, "r²SCAN": 1.65, "PBEsol": 1.4, "LDA": 1.36, "HSE06": 2.5}, {"member": "Zn", "r²SCAN+rVV10": 1.38, "r²SCAN": 1.39, "PBEsol": 1.18, "LDA": 1.14, "HSE06": 2.26}, {"member": "Be", "r²SCAN+rVV10": 2.02, "r²SCAN": 2.06, "PBEsol": 1.65, "LDA": 1.57, "HSE06": 2.92}, {"member": "Sr", "r²SCAN+rVV10": 1.51, "r²SCAN": 1.52, "PBEsol": 1.26, "LDA": 1.22, "HSE06": 2.35}], "agreement": {"margin": 0.03, "all methods": {"on_each_member's_sign": {"agree": 5, "disagree": 0}, "on_each_pair's_order": {"agree": 9, "disagree": 0, "too_close_to_tell": 1}}, "r²SCAN against r²SCAN+rVV10": {"on_each_member's_sign": {"agree": 5, "disagree": 0}, "on_each_pair's_order": {"agree": 9, "disagree": 0, "too_close_to_tell": 1}, "mean_difference": 0.014, "mean_absolute_difference_as_percent_of_the_mean_size": 0.9, "mean_absolute_difference_in_changes_between_members_as_percent_of_their_mean_size": 5.6}, "PBEsol against r²SCAN+rVV10": {"on_each_member's_sign": {"agree": 5, "disagree": 0}, "on_each_pair's_order": {"agree": 9, "disagree": 0, "too_close_to_tell": 1}, "mean_difference": -0.258, "mean_absolute_difference_as_percent_of_the_mean_size": 15.7, "mean_absolute_difference_in_changes_between_members_as_percent_of_their_mean_size": 26.1}, "LDA against r²SCAN+rVV10": {"on_each_member's_sign": {"agree": 5, "disagree": 0}, "on_each_pair's_order": {"agree": 9, "disagree": 0, "too_close_to_tell": 1}, "mean_difference": -0.302, "mean_absolute_difference_as_percent_of_the_mean_size": 18.4, "mean_absolute_difference_in_changes_between_members_as_percent_of_their_mean_size": 33.1}, "HSE06 against r²SCAN+rVV10": {"on_each_member's_sign": {"agree": 5, "disagree": 0}, "on_each_pair's_order": {"agree": 9, "disagree": 0, "too_close_to_tell": 1}, "mean_difference": 0.864, "mean_absolute_difference_as_percent_of_the_mean_size": 52.6, "mean_absolute_difference_in_changes_between_members_as_percent_of_their_mean_size": 10.6}}}, {"quantity": "the barrier to uniform reversal by the layered hexagonal structure, in meV per formula unit", "methods_and_checks": ["DFT, from structures that the learned potential PET-MAD proposed. Each semilocal functional has its own relaxations, and any other method is a single point on those of r²SCAN+rVV10. A barrier is its top over the starting state, so it leaves out the larger climb from any lower structure on the way. Barriers have no measured values. The nearest checks against measurements follow, for r²SCAN+rVV10. The steepest slope of a uniform reversal's energy against its polarisation, in stress-free cells, against alloy films' coercive fields: 4.0 times as large on 9 values (mark 50%). This missed our marks. In clamped AlScN it's 6 times. Films switch by nuclei and moving walls. That slope's relative changes, against those of coercive fields: the changes are 39% off; 12 of 14 go the right way. This met our marks."], "members": [{"member": "Mg", "note": "Its own record lists a doubt. The free path reaches the same state as the route by the layered hexagonal structure over a lower top whose rows are also in step, so that band's barrier may be only an upper bound. The rest of the free path needn't be uniform, though.", "r²SCAN": 50.4, "PBEsol": 27.4, "LDA": 20.1, "HSE06": 47.4}, {"member": "Ca", "note": "No value, as the reversed state had 1 of its 24 columns turn back."}, {"member": "Zn", "r²SCAN+rVV10": 114.5, "r²SCAN": 125.9, "PBEsol": 89.3, "LDA": 82.5, "HSE06": 118.8}, {"member": "Be", "r²SCAN+rVV10": 106.2, "r²SCAN": 114.6, "PBEsol": 74.8, "LDA": 69.9, "HSE06": 107.7}, {"member": "Sr", "note": "No value, as the reversed state had 1 of its 24 columns turn back."}]}, {"quantity": "the barrier on the lowest free path found, in meV per formula unit", "methods_and_checks": ["DFT, from structures that the learned potential PET-MAD proposed. Each semilocal functional has its own relaxations, and any other method is a single point on those of r²SCAN+rVV10. A barrier is its top over the starting state, so it leaves out the larger climb from any lower structure on the way. On a free path the rows of atoms needn't reverse in step, so its barrier depends on the cell's size. The main method is r²SCAN+rVV10. The other methods have only the saddle that is highest in the main one. Barriers have no measured values. The nearest checks against measurements follow, for r²SCAN+rVV10. The steepest slope of a uniform reversal's energy against its polarisation, in stress-free cells, against alloy films' coercive fields: 4.0 times as large on 9 values (mark 50%). This missed our marks. In clamped AlScN it's 6 times. Films switch by nuclei and moving walls. That slope's relative changes, against those of coercive fields: the changes are 39% off; 12 of 14 go the right way. This met our marks."], "members": [{"member": "Mg", "note": "Its rows are in step at its top.", "r²SCAN+rVV10": 37.2, "r²SCAN": 45.0, "PBEsol": 23.6, "LDA": 16.7, "HSE06": 42.0}, {"member": "Ca", "note": "No value, for a reason that its own record gives."}, {"member": "Zn", "note": "Its own record lists a doubt. ", "r²SCAN+rVV10": 77.6, "r²SCAN": 74.5, "PBEsol": 72.4, "LDA": 74.4, "HSE06": 73.7}, {"member": "Be", "r²SCAN+rVV10": 53.4, "r²SCAN": 49.1, "PBEsol": 52.0, "LDA": 55.3, "HSE06": 48.8}, {"member": "Sr", "note": "No value, for a reason that its own record gives."}], "agreement": {"margin": 2.0, "all methods": {"on_each_member's_sign": {"agree": 3, "disagree": 0}, "on_each_pair's_order": {"agree": 3, "disagree": 0}}, "r²SCAN against r²SCAN+rVV10": {"on_each_member's_sign": {"agree": 3, "disagree": 0}, "on_each_pair's_order": {"agree": 3, "disagree": 0}, "mean_difference": 0.133, "mean_absolute_difference_as_percent_of_the_mean_size": 9.0, "mean_absolute_difference_in_changes_between_members_as_percent_of_their_mean_size": 30.0}, "PBEsol against r²SCAN+rVV10": {"on_each_member's_sign": {"agree": 3, "disagree": 0}, "on_each_pair's_order": {"agree": 3, "disagree": 0}, "mean_difference": -6.73, "mean_absolute_difference_as_percent_of_the_mean_size": 12.0, "mean_absolute_difference_in_changes_between_members_as_percent_of_their_mean_size": 30.2}, "LDA against r²SCAN+rVV10": {"on_each_member's_sign": {"agree": 3, "disagree": 0}, "on_each_pair's_order": {"agree": 3, "disagree": 0}, "mean_difference": -7.27, "mean_absolute_difference_as_percent_of_the_mean_size": 15.2, "mean_absolute_difference_in_changes_between_members_as_percent_of_their_mean_size": 55.4}, "HSE06 against r²SCAN+rVV10": {"on_each_member's_sign": {"agree": 3, "disagree": 0}, "on_each_pair's_order": {"agree": 3, "disagree": 0}, "mean_difference": -1.23, "mean_absolute_difference_as_percent_of_the_mean_size": 7.9, "mean_absolute_difference_in_changes_between_members_as_percent_of_their_mean_size": 23.3}}}, {"quantity": "the polarisation that reverses by the layered hexagonal structure, in μC/cm²", "methods_and_checks": ["DFT, from structures that the learned potential PET-MAD proposed. Each semilocal functional has its own relaxations, and any other method is a single point on those of r²SCAN+rVV10. The nearest checks against measurements follow, for r²SCAN+rVV10. The polarisation, against the remanent one of AlScN, AlBN, AlYN, AlGdN, GaScN and ZnMgO films: 7% off on 15 values (mark 10%); the changes are 37% off; 6 of 6 go the right way. This met our marks."], "members": [{"member": "Mg", "r²SCAN+rVV10": 115.0, "r²SCAN": 115.4, "PBEsol": 113.2, "LDA": 113.9}, {"member": "Ca", "note": "No value, as the reversed state had 1 of its 24 columns turn back."}, {"member": "Zn", "r²SCAN+rVV10": 124.8, "r²SCAN": 124.9, "PBEsol": 124.3, "LDA": 125.8}, {"member": "Be", "r²SCAN+rVV10": 120.5, "r²SCAN": 121.4, "PBEsol": 116.6, "LDA": 115.5}, {"member": "Sr", "note": "No value, as the reversed state had 1 of its 24 columns turn back."}], "agreement": {"margin": 0.3, "all methods": {"on_each_member's_sign": {"agree": 3, "disagree": 0}, "on_each_pair's_order": {"agree": 3, "disagree": 0}}, "r²SCAN against r²SCAN+rVV10": {"on_each_member's_sign": {"agree": 3, "disagree": 0}, "on_each_pair's_order": {"agree": 3, "disagree": 0}, "mean_difference": 0.467, "mean_absolute_difference_as_percent_of_the_mean_size": 0.4, "mean_absolute_difference_in_changes_between_members_as_percent_of_their_mean_size": 8.2}, "PBEsol against r²SCAN+rVV10": {"on_each_member's_sign": {"agree": 3, "disagree": 0}, "on_each_pair's_order": {"agree": 3, "disagree": 0}, "mean_difference": -2.07, "mean_absolute_difference_as_percent_of_the_mean_size": 1.7, "mean_absolute_difference_in_changes_between_members_as_percent_of_their_mean_size": 34.7}, "LDA against r²SCAN+rVV10": {"on_each_member's_sign": {"agree": 3, "disagree": 0}, "on_each_pair's_order": {"agree": 3, "disagree": 0}, "mean_difference": -1.7, "mean_absolute_difference_as_percent_of_the_mean_size": 2.0, "mean_absolute_difference_in_changes_between_members_as_percent_of_their_mean_size": 61.2}}}]}